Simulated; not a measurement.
{"formula": "Dy2CoGe2", "space_group": "C2/m", "property": "orbital make-up of the electronic states", "method": {"name": "r²SCAN, with Löwdin's projections of the states", "program": "our DFT code", "known_error": "In our tests on 61 crystals, our DFT code and VASP agreed within 0.05 eV on a centre and 1 point on a share nine times in ten, but another choice of orbitals often changes a share by 10 to 60% of itself, and typically moves a centre by 0.1 eV, or by 0.3 for an early metal's d and 0.7 for a metal's p."}, "notes": ["Our DFT code projects the states on free atoms' orbitals, made orthogonal by Löwdin's method, and our own script averages over energy, so counts and shares are approximate.", "A shell's centre is the mean energy of the middle 80% of its filled states, over all its element's atoms, and its marks are the means around their 10% and 90% points. Its count includes its share of the bonds, so a formally empty shell has one too.", "Energies are from the Fermi level, and states are counted down to −12 eV, or −17 for Dy 5d, Ge 4s and Ge 4p. A shell may have gaps between its marks, so its centre is a mean and needn't be a level. Weight in a distant band can pull a mark far out, and the centre too.", "Densities of states are of both spins, and are converged to about 5%, except beside narrow peaks and in dips. Those at the Fermi level are averaged over about 0.1 eV, so beside a steep edge they take in its tail.", "The rest of the states lies in shells that aren't named, such as most elements' outer s, or in no orbital, as between the atoms. Most metals' empty p shells aren't projected on, so their neighbours' counts and shares take in part of that weight.", "The d shell of Dy is wide enough to take in part of the neighbours' states, so its weight in the filled states and at the Fermi level can be too high.", "The remaining notes are on the crystal's structure and ground state.", "Dy is calculated as trivalent, with its 4f electrons held in the core, so their moment and levels are left out. Its PAW file is pslibrary's, regenerated with an added f projector that was set by agreement with VASP.", "r²SCAN puts the magnetic metals Cr, Fe and Co too low in energy beside many of their compounds, so one that has been made can seem unstable, most of all where that element is among its competing phases.", "r²SCAN can give a metal moments that are too large, or that the real one lacks, and can choose the wrong order."], "values": {"filled_shells": {"Dy 5d": {"electrons_per_atom": 2.2, "centre_eV": -2.41, "lower_mark_eV": -7.5, "upper_mark_eV": -0.4}, "Co 3d": {"electrons_per_atom": 7.9, "centre_eV": -1.91, "lower_mark_eV": -3.4, "upper_mark_eV": -0.6}, "Ge 4s": {"electrons_per_atom": 1.3, "centre_eV": -8.91, "lower_mark_eV": -10.2, "upper_mark_eV": -5.7}, "Ge 4p": {"electrons_per_atom": 3.0, "centre_eV": -2.83, "lower_mark_eV": -5.1, "upper_mark_eV": -1.0}}, "states_at_the_fermi_level_per_eV_per_atom": 0.47, "mean_states_per_eV_per_atom_in_ranges_from_the_fermi_level": {"−1.5 to 0 eV": 0.8, "−0.3 to 0 eV": 0.5, "0 to 0.3 eV": 0.57, "0 to 1.5 eV": 0.55}, "shares_at_the_fermi_level_percent": {"Dy 5d": 55, "Co 3d": 25, "Ge 4p": 13, "Ge 4s": 1, "the rest": 6}, "states_at_the_fermi_level_per_eV_per_atom_of_its_element": {"Dy 5d": 0.65, "Co 3d": 0.58, "Ge 4s": 0.014, "Ge 4p": 0.15}}, "structure": {"cell": {"a": 10.437, "b": 4.215, "c": 10.16, "beta": 118.66}, "sites": [["Dy", "4i", 0.0059, 0, 0.3329], ["Dy", "4i", 0.1852, 0, 0.1067], ["Co", "4i", 0.273, 0, 0.6312], ["Ge", "4i", 0.3464, 0, 0.4308], ["Ge", "4i", 0.4877, 0, 0.1263]], "relaxed_in": "r²SCAN", "starting_structure": "a calculated one from the Materials Project"}, "ground_state": {"method": "r²SCAN", "program": "our DFT code", "energy_above_hull_meV_per_atom": 10, "magnetic_order_without_4f_moments": "antiferromagnetic"}, "notes_on_the_results": {"notes": ["Within 1.5 eV of the Fermi level the density of states, per eV and atom and averaged over about 0.1 eV, is highest (1.55) at −1.00 eV. It stays above half of that from −1.23 to −0.63 eV. Within 1.5 eV of the Fermi level it is lowest (0.34) at +0.65 eV."]}, "run_times": {"this_property": ["Our DFT code, r²SCAN single point with density of states (20 atoms, 324 k-points, 1,792-point k-mesh for the density of states, spin-polarised): 8.0 min on 16 vCPUs (AMD EPYC)."]}}